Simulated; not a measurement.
{"subject": "3C-SiC with In on 0.926% of the Si sites (4.5×10²⁰ cm⁻³)", "series": ["Dopants on 0.926% of the Si sites of 3C-SiC (4.5×10²⁰ cm⁻³)", "In on Si in 3C-SiC"], "host": {"name": "3C-SiC", "space_group": "F-43m", "conventional_vectors_ang": {"a": [4.357, 0.0, 0.0], "b": [0.0, 0.0, 4.357], "c": [0.0, -4.357, 0.0]}, "about": "Its lattice was relaxed beforehand in our DFT code, with r²SCAN.", "conduction_edge_at": "X", "valence_edge_at": "Γ"}, "cell": {"about": "One neutral dopant in a periodic cell with the undoped lattice, so the dopants form an ordered array, all of them substitutional, with no pairs, clusters or compensating defects. It doesn't show whether so much can be dissolved, or how much of it would be active in a real sample. In particular, one neutral dopant can't form a negative DX centre by taking another's electron.", "formula": "Si107C108In", "nearest_dopants_apart_ang": 13.1, "vectors_ang": [[13.07, 0.0, 0.0], [0.0, 13.07, 0.0], [0.0, 0.0, 13.07]]}, "structure": {"method": "r²SCAN in VASP 6.6.1 (our patched build), on a k-mesh of 3×3×3, through Γ, with our own optimiser. PBEsol first relaxed 6 starts with no symmetry in a cell of 64 atoms: the dopant on its site, with its neighbours moved out or in, with a bond broken in either of two ways, and shaken. r²SCAN then relaxed the lowest few there, each with the symmetry that it nearly had, and the best once more with no symmetry and a bond stretched. The lowest, and up to three others that might be lower at this concentration, were then relaxed in this cell. A form with less symmetry is taken only if it's lower by about 0.03 eV. In r²SCAN, a dopant whose valence differs from the replaced atom's began with a moment, and unless one is given lost it, or was lower without it. A hybrid's own relaxation, which wasn't run, might trap a carrier that this leaves free.", "site": "Si site, beside 4 C", "point_group": "-43m", "keeps_the_site's_symmetry": true, "dopant's_move_ang": 0.0, "bonds_ang": ["C 2.128", "C 2.128", "C 2.128", "C 2.128"], "the_replaced_atom's_bonds_ang": ["C 1.887", "C 1.887", "C 1.887", "C 1.887"], "atoms_near_the_dopant_ang": ["In 0.000 0.000 0.000", "C 1.229 -1.229 -1.229", "C 1.229 1.229 1.229", "C -1.229 -1.229 1.229", "C -1.229 1.229 -1.229", "Si 0.014 2.206 2.206", "Si -0.014 2.206 -2.206", "Si -0.014 -2.206 2.206", "Si 0.014 -2.206 -2.206", "Si 2.206 0.014 2.206", "Si 2.206 -0.014 -2.206", "Si 2.206 2.206 0.014", "Si 2.206 -2.206 -0.014", "Si -2.206 -0.014 2.206", "Si -2.206 0.014 -2.206", "Si -2.206 2.206 -0.014", "Si -2.206 -2.206 0.014", "C 1.090 -1.090 3.269", "C 1.090 1.090 -3.269", "C 1.090 3.269 -1.090", "C 1.090 -3.269 1.090", "C 3.269 -1.090 1.090", "C 3.269 1.090 -1.090", "C -3.269 -1.090 -1.090", "C -3.269 1.090 1.090", "C -1.090 -1.090 -3.269", "C -1.090 1.090 3.269", "C -1.090 3.269 1.090", "C -1.090 -3.269 -1.090"]}, "lattice_strain": {"method": "r²SCAN in VASP 6.6.1 (our patched build): the doped cell's stress, less the undoped cell's and corrected for the plane waves' cutoff and the forces left on its atoms, over the host's stiffness. This is the strain that would free the cell, to first order, averaged over the dopant's orientations. It includes the free carriers' own effect. The bands below are at the undoped lattice, and the gap's further change is the undoped host's under this strain, in r²SCAN.", "known_error": "Against measured lattices, for 17 dopants in Si, Ge, diamond, GaAs, GaSb and two oxides, the median error in the strain over the dopants' density was 0.25 Å³, or 9%, with every sign right, which passed our check. In those oxides, Nb's in SrTiO₃ was 1% too large, and Sn's in In₂O₃ 37% too small. It has no layered host.", "mean_linear_strain_percent": 0.155, "linear_strain_over_the_dopants'_density_ang3": 3.47, "gap's_further_change_eV": 0.003}, "bands": {"method": "Each method is a self-consistent run in VASP 6.6.1 (our patched build) on the structure above, with a Gaussian smearing of 0.08 eV and no spin–orbit coupling. Our own script unfolds its orbitals by projecting them on the host's Bloch states. A doped cell's band edge is where most of the weight of the host's edge state has gone, so the dopant's own states may lie in the gap beyond it. Where the dopant splits degenerate states, an edge or valley is the mean of those that fold onto one k-point of the cell. Changes are from the same cell with no dopant, and an edge's own shift is against the mean potential at the cores of the host's atoms beyond the dopant's neighbours. A share on an atom is that of the weight within all the atoms' spheres. Carriers count as free where over half of their orbital (or 35%, if that gives a whole number of them) lies on the host's few states nearest the edge, or nearly all on its nearest dozen, and the edge itself holds some. Two filled orbitals that share one such state evenly count as one. The plane waves reach 430 eV, with the PAW files C_GW, In_d_GW and Si_GW. Levels are from the doped cell's valence edge, and their ranges are over the k-points that were run. The dopant's own are the states with over a quarter of their weight on it, within the energies that were looked at. For these levels, an edge that isn't well defined is taken as the undoped cell's, aligned by the potential at the cores, or, in a cell with no free carriers or partly filled band, as its lowest empty level, if that is higher.", "known_error": "Which of a dopant's carriers are bound, and its own levels, weren't checked against measurements, and one dopant in a cell can't be a mixture of charge states. Mo on 6.25% of In₂O₃'s In sites has no free electrons here in HSE06, though measured Mo-doped films have 2 to 5×10²⁰ cm⁻³. In our tests on F in ZnO and Al in Si, a cutoff of 620 eV with finer grids moved the meta-GGAs' change of gap, Fermi level and mass by at most 1%. For Al in 54 atoms of Si, a finer k-mesh moved HSE06's by 3%, 1% and under 1%. The array's shape matters. For 147 dopants in two shapes of cell, scaled to one concentration, r²SCAN's change of gap differed by a median of 0.012 eV (28% of it), and for one in ten by over 0.04 eV, or more than its own size.", "r²SCAN, a meta-GGA": {"k_mesh": "4×4×4, shifted off Γ", "spin": "It was started with a moment, and the array's moments are all parallel. An edge's level is the two spins' mean.", "outcome": "The dopant mixes so strongly with the host's valence band that its holes are neither clearly free nor clearly bound, so they are given no number, Fermi level or mass.", "moment_bohr_magnetons": {"in_the_dopant's_sphere": 0.02, "in_its_neighbours'": 0.08}, "undoped_gap_eV": 1.72, "conduction_edge": {"shift_eV": 0.034, "weight_kept_percent": 98, "on_the_dopant_percent": 0.8, "minority_spin_over_majority_eV": 0.001}, "valence_edge": {"note": "It isn't well defined, since the dopant spreads its weight over levels that lie well apart.", "split_in_the_minority_spin_between": [{"shift_eV": -0.133, "weight_percent": 42}, {"shift_eV": 0.132, "weight_percent": 56}]}, "impurity_bands_in_the_gap": [{"spin": "minority", "mean_eV": 0.07, "range_eV": [0.03, 0.13], "filled_percent": 67, "on_the_dopant_percent": 9, "on_its_neighbours_percent": 23, "can_hold_electrons": 2}], "energies_looked_at_eV": [-1.2, 5.3]}, "TASK, a meta-GGA made for band gaps": {"k_mesh": "4×4×4, shifted off Γ", "spin": "It was started with a moment, and the array's moments are all parallel. An edge's level is the two spins' mean.", "outcome": "The dopant mixes so strongly with the host's valence band that its holes are neither clearly free nor clearly bound, so they are given no number, Fermi level or mass.", "undoped_gap_eV": 1.99, "conduction_edge": {"shift_eV": 0.036, "weight_kept_percent": 99, "on_the_dopant_percent": 0.9, "minority_spin_over_majority_eV": 0.0}, "valence_edge": {"note": "It isn't well defined, since the dopant spreads its weight over levels that lie well apart.", "split_in_the_minority_spin_between": [{"shift_eV": -0.142, "weight_percent": 40}, {"shift_eV": 0.134, "weight_percent": 57}]}, "impurity_bands_in_the_gap": [{"spin": "majority", "mean_eV": 0.05, "range_eV": [0.02, 0.11], "filled_percent": 76, "on_the_dopant_percent": 7, "on_its_neighbours_percent": 20, "can_hold_electrons": 1}, {"spin": "minority", "mean_eV": 0.07, "range_eV": [0.02, 0.13], "filled_percent": 68, "on_the_dopant_percent": 9, "on_its_neighbours_percent": 23, "can_hold_electrons": 2}], "energies_looked_at_eV": [-1.2, 5.5]}, "LAK, a meta-GGA made for gaps and bonding": {"k_mesh": "4×4×4, shifted off Γ", "spin": "It was started with a moment, and the array's moments are all parallel. An edge's level is the two spins' mean.", "outcome": "The dopant mixes so strongly with the host's valence band that its holes are neither clearly free nor clearly bound, so they are given no number, Fermi level or mass.", "moment_bohr_magnetons": {"cell": 0.76, "in_the_dopant's_sphere": 0.06, "in_its_neighbours'": 0.17}, "undoped_gap_eV": 2.135, "conduction_edge": {"shift_eV": 0.028, "weight_kept_percent": 99, "on_the_dopant_percent": 0.8, "minority_spin_over_majority_eV": 0.0}, "valence_edge": {"note": "It isn't well defined, since the dopant spreads its weight over levels that lie well apart.", "split_in_the_minority_spin_between": [{"shift_eV": -0.119, "weight_percent": 50}, {"shift_eV": 0.171, "weight_percent": 47}]}, "impurity_bands_in_the_gap": [{"spin": "minority", "mean_eV": 0.12, "range_eV": [0.09, 0.17], "filled_percent": 57, "on_the_dopant_percent": 11, "on_its_neighbours_percent": 26, "can_hold_electrons": 2}], "energies_looked_at_eV": [-1.2, 5.7]}, "no_result": {"HSE06": "It wasn't run in this cell."}}, "run_times": ["PBEsol relaxation of a doped cell in VASP, 6 runs (64 atoms): 207 to 345 s each on 8 vCPUs (AMD EPYC, Intel Xeon).", "r²SCAN relaxation of a doped cell in VASP (64 atoms): 795 s on 16 vCPUs (AMD EPYC).", "r²SCAN relaxation of a doped cell in VASP, 5 runs (64 to 216 atoms): 732 to 6,955 s each on 32 vCPUs (AMD EPYC).", "r²SCAN bands of the doped cell in VASP, 2 runs (216 atoms): 3,351 to 3,674 s each on 32 vCPUs (AMD EPYC, Intel Xeon).", "r²SCAN stress of the doped cell in VASP (216 atoms): 3,398 s on 32 vCPUs (AMD EPYC).", "r²SCAN stress of the undoped cell in VASP (216 atoms): 1,620 s on 32 vCPUs (AMD EPYC).", "r²SCAN bands of the undoped cell in VASP (216 atoms): 1,839 s on 32 vCPUs (AMD EPYC).", "r²SCAN bands of the undoped cell with carriers in a uniform background in VASP (216 atoms): 1,178 s on 32 vCPUs (AMD EPYC).", "TASK bands of the doped cell in VASP (216 atoms): 3,673 s on 32 vCPUs (Intel Xeon).", "TASK bands of the undoped cell in VASP (216 atoms): 2,108 s on 32 vCPUs (AMD EPYC).", "TASK bands of the undoped cell with carriers in a uniform background in VASP (216 atoms): 1,546 s on 32 vCPUs (Intel Xeon).", "LAK bands of the doped cell in VASP (216 atoms): 2,320 s on 32 vCPUs (AMD EPYC).", "LAK bands of the undoped cell in VASP (216 atoms): 1,793 s on 32 vCPUs (AMD EPYC)."]}